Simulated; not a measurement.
{"formula": "MnSO4", "space_group": "Cmcm", "property": "relaxed structure and ground state", "method": {"name": "PBEsol", "program": "dft", "in_general": "The crystal is relaxed with density functional theory in a plane-wave PAW code, using PBEsol, a GGA functional, with spin. DFT starts from a learned potential's guess (PET-MAD or PET-OMat) where that lies near the starting structure, and from the starting structure too where the guess goes far. A few collinear magnetic orders are tried wherever a moment survives, and the relaxation keeps the starting symmetry unless such an order lowers it. All this is at 0 K, for perfectly ordered crystals, without zero-point energy, spin–orbit coupling, a Hubbard U or long-range dispersion forces."}, "values": {"volume_Å3_per_atom": 11.98, "density_g_per_cm3": 3.49, "formation_energy_eV_per_atom": -1.459, "band_gap_eV": 2.17, "least_direct_gap_eV": 2.25, "magnetic_order": "antiferromagnetic", "net_spin_moment_μB_per_formula_unit": 0.0, "largest_atomic_spin_moment_μB": 4.06}, "structure": {"cell": {"a": 5.282, "b": 8.076, "c": 6.739}, "sites": [["Mn", "4a", 0, 0, 0], ["S", "4c", 0, 0.35, 0.25], ["O", "8f", 0, 0.2496, 0.0678], ["O", "8g", 0.2319, 0.4593, 0.25]], "relaxed_in": "PBEsol", "starting_structure": "a measured one from the Crystallography Open Database", "before_relaxation": {"space_group": "Cmcm", "cell": {"a": 5.267, "b": 8.046, "c": 6.848}, "sites": [["Mn", "4a", 0, 0, 0], ["S", "4c", 0, 0.35, 0.25], ["O", "8f", 0, 0.25, 0.058], ["O", "8g", 0.25, 0.469, 0.25]]}}, "measured": ["Measured at an unlisted temperature: a = 5.267 Å, b = 8.046 Å and c = 6.848 Å (Neues Jahrbuch für Mineralogie. Monatshefte, page 210, 1958; COD 1538523). The relaxed volume is 0.9% smaller. In the measured cell, the relaxed fractional coordinates put every atom within 0.13 Å of its measured place. One S atom's 4 nearest O in the measured crystal lie at a mean of 1.58 Å, and in the relaxed one the same atoms lie at a mean of 1.49 Å. Either the calculation or the measurement may be at fault, since published coordinates are often much less sure than the cell."], "notes_on_the_results": {"notes": ["Relaxed MnSO₄: space group Cmcm, 12 atoms in the primitive cell, 11.98 Å³ per atom, 3.49 g/cm³", "Neighbours: Mn has 6 O (2 at 2.07 and 4 at 2.23 Å) [MnO₆ octahedron, angles 79 to 101°]. S has 4 O (2 at 1.47 and 2 at 1.51 Å). O1 has 1 S at 1.47 Å and 1 Mn at 2.07 Å (S–O–Mn 136°). O2 has 1 S at 1.51 Å and 2 Mn at 2.23 Å. The shortest Mn–Mn distance is 3.37 Å.", "Formation energy: −1.459 eV per atom, from α-Mn (space group I-43m, taken as ferrimagnetic, unlike the real metal), orthorhombic S₈ (space group Fddd) and O₂ molecules.", "Magnetism: antiferromagnetic, with no net moment. Spins are opposed in all of the Mn–Mn pairs at 3.37 Å and in none at 4.83 Å. The spins form alternating (001) layers, 3.4 Å apart. The moments within atomic spheres, whose radii are about 0.4 of each atom's shortest bond and so grow with it, are Mn ±4.06 μB.", "This is the lowest state found from nine collinear starts. On the structure relaxed from parallel spins, rougher runs with fewer k-points give the states these energies in meV per Mn, by the share of Mn–Mn pairs that are opposed: this order (all at 3.39 Å and none at 4.82 Å), −24; all at 3.39 Å and half at 4.82 Å, −21; half at 3.39 Å and half at 4.82 Å, −17.1; none at 3.39 Å and all at 4.82 Å, −14.8; parallel, 0. With each relaxed and with the full k-points, this state lies 24 meV per Mn below parallel spins. The list leaves out further states, from −13.1 up.", "Band gap (PBEsol): 2.17 eV, indirect, from the zone-boundary point k = (0.5, 0.5, 0.5) to the zone-boundary point k = (0, 1, 0.5). The least direct gap is 2.25 eV, at the zone-boundary point k = (0, 1, 0.5). Here k is in the reciprocal axes of the conventional cell."]}, "run_times": {"this_calculation": ["PBEsol single point, 14 runs (spin-polarised): from 5 s (12 atoms, 48 k-points, light settings) to 17 s (12 atoms, 288 k-points) on 4 vCPUs (AMD EPYC), summing to 1.8 min.", "PBEsol relaxation (12 atoms, 60 k-points, spin-polarised, 7 steps): 11 s on 4 vCPUs (AMD EPYC).", "PBEsol relaxation (12 atoms, 288 k-points, spin-polarised, 6 steps): 28 s on 16 vCPUs (Intel Xeon).", "PBEsol single point with band energies, 3 runs (12 atoms, 288 k-points, spin-polarised): from 6 s (bands at 46 k-points) to 8 s (bands at 126 k-points) on 16 vCPUs, summing to 21 s.", "Together these used 21 vCPU-minutes."]}}